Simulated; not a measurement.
{"formula": "In2O3", "space_group": "Pbca", "property": "large polarons", "method": {"name": "r²SCAN, by Fröhlich's model and Feynman's solution of it, from the band masses, the Born charges and the vibrations at Γ", "program": "dft", "known_error": "In our tests on six simple semiconductors and halides, the electrons' coupling lay within 20% of the value that follows from measurements in five (listed by Devreese, arXiv:cond-mat/0004497) and was half of it in CuCl (whose measured phonon we took from memory), and holes, edges of d or f bands and compounds of Pb, Bi or Po weren't tested."}, "notes": ["Spin–orbit coupling is left out. Where an edge is made of the levels of In, other than s levels, it can change that carrier's mass severalfold, and the other values change with the mass.", "Masses are in electron masses, at the polar phonons' energy from each band edge, and α is the Fröhlich coupling. The model leaves out short-range forces, which can trap a carrier whatever its α.", "Here k is in the reciprocal vectors of the cell that is given.", "The remaining notes are on the crystal's structure and ground state.", "A real form can lie above another if it is made at high pressure or temperature. DFT can also misrank two forms, as r²SCAN puts rutile above anatase, and hcp Co above bcc.", "The gap of an oxide of Zn, Cd, In or tetravalent Sn in r²SCAN is often half the real one."], "caution": "The crystal's structure or ground state is in some doubt; see the notes after the results.", "values": {"electron_frohlich_coupling": 0.877, "electron_polaron_binding_meV": 58, "electron_polaron_mass_m_e": 0.22, "hole_frohlich_coupling": null, "hole_polaron_binding_meV": null, "hole_polaron_mass_m_e": null, "mean_longitudinal_polar_phonon_meV": 66}, "structure": {"cell": {"a": 5.515, "b": 5.701, "c": 15.948}, "sites": [["In", "8c", 0.0001, 0.2026, 0.0707], ["In", "8c", 0.0025, 0.2432, 0.8182], ["O", "8c", 0.141, 0.1218, 0.2018], ["O", "8c", 0.1468, 0.6588, 0.5523], ["O", "8c", 0.2058, 0.5246, 0.8753]], "relaxed_in": "r²SCAN", "starting_structure": "a calculated one from the Materials Project"}, "ground_state": {"method": "r²SCAN", "program": "dft", "energy_above_hull_meV_per_atom": 32, "magnetic_order": "none"}, "notes_on_the_results": {"notes": ["ε∞ is 4.58 and ε₀ is 12.8, and 1/ε∞ − 1/ε₀, as a mean over directions, is 0.140. The longitudinal polar modes that screen most lie between 46 and 75 meV.", "Electrons, at Γ: the conductivity mass is 0.19, and α uses ⟨√m⟩² = 0.19. Summed over the polar modes, α is 0.88, and with a mean phonon of 66 meV the length √(ħ/2mω) is 17.7 Å. The polaron is bound by 58.4 meV, and its mass is 0.22.", "Holes, at a point near k = (0.19, 0.21, 0.17): their bands are flat in some direction, so they have no mass, and the model doesn't apply.", "The remaining notes are on the crystal's structure and ground state.", "The crystal lies 32 meV per atom above another structure of this formula, a measured one (COD 2310009) in space group Ia-3."]}, "run_times": {"this_property": ["r²SCAN DFPT Γ-point phonons, permittivity and Born charges with their ground state (40 atoms, 32 k-points, further k-points of its own for the field's response): 6.6 min on 16 vCPUs (Intel Xeon).", "r²SCAN single point with band energies, 4 runs (40 atoms, 18 k-points): from 12 s (bands at 28 k-points) to 1.8 min (bands at 393 k-points) on 16 vCPUs (AMD EPYC), summing to 2.6 min.", "r²SCAN single point with band energies, 2 runs (40 atoms, 18 k-points): 17 s (bands at 4 k-points) and 20 s (bands at 1 k-point) on 4 vCPUs (AMD EPYC).", "Together these used 2.5 vCPU-hours."]}}